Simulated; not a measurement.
{"formula": "SrZnB2O5", "space_group": "C2", "property": "large polarons", "method": {"name": "r²SCAN, by Fröhlich's model and Feynman's solution of it, from the band masses, the Born charges and the vibrations at Γ", "program": "dft", "known_error": "In our tests on six simple semiconductors and halides, the electrons' coupling lay within 20% of the value that follows from measurements in five (listed by Devreese, arXiv:cond-mat/0004497) and was half of it in CuCl (whose measured phonon we took from memory), and holes, edges of d or f bands and compounds of Pb, Bi or Po weren't tested."}, "notes": ["Masses are in electron masses, at the polar phonons' energy from each band edge, and α is the Fröhlich coupling. The model leaves out short-range forces, which can trap a carrier whatever its α.", "Here k is in the reciprocal vectors of the cell that is given.", "The remaining notes are on the crystal's structure and ground state.", "The gap in r²SCAN is typically 20 to 30% too narrow, by our tests."], "caution": "Some of these results are doubtful; see the notes after them.", "values": {"electron_frohlich_coupling": 2.71, "electron_polaron_binding_meV": 148, "electron_polaron_mass_m_e": 0.88, "hole_frohlich_coupling": null, "hole_polaron_binding_meV": null, "hole_polaron_mass_m_e": null, "mean_longitudinal_polar_phonon_meV": 53}, "structure": {"cell": {"a": 6.214, "b": 9.062, "c": 3.816, "beta": 98.05}, "sites": [["Sr", "2a", 0, 0, 0], ["Zn", "2b", 0, 0.4157, 0.5], ["B", "4c", 0.1789, 0.7046, 0.3702], ["O", "2b", 0, 0.7716, 0.5], ["O", "4c", 0.1991, 0.2922, 0.8123], ["O", "4c", 0.226, 0.5591, 0.4235]], "relaxed_in": "r²SCAN", "starting_structure": "a calculated one, made by putting other elements into a structure from the Materials Project or the Crystallography Open Database and relaxing it with the learned potential PET-OMat"}, "ground_state": {"method": "r²SCAN", "program": "dft", "energy_above_hull_meV_per_atom": 23, "magnetic_order": "none"}, "notes_on_the_results": {"notes": ["ε∞ is 2.88 and ε₀ is 7.85, and 1/ε∞ − 1/ε₀, as a mean over directions, is 0.220. The longitudinal polar modes that screen most lie between 23 and 176 meV. One mean stands for them only roughly.", "Electrons, at Γ: the conductivity mass is 0.51, and α uses ⟨√m⟩² = 0.51. Summed over the polar modes, α is 2.71, and with a mean phonon of 53 meV the length √(ħ/2mω) is 11.9 Å. The polaron is bound by 148 meV, and its mass is 0.88.", "Holes, at a point near k = (0.68, 0, −0.31): the conductivity mass is 3.0, and α uses ⟨√m⟩² = 3.4. Summed over the polar modes, α is 7.02, and with a mean phonon of 52 meV the length √(ħ/2mω) is 4.7 Å. The polaron is bound by 422 meV, and its mass is 100. With the band's anisotropy, the coupling is taken to add to the polaron's mass as α = 8.13 would in a round band. By direction and band, the masses run from about 1.8 to 11 or more, so one mass stands for them only roughly. The polaron's binding and mass are unsure, since so strongly coupled a carrier may well trap itself and hop, which a large polaron's model doesn't describe. None of these numbers for the holes counts as a value, since in r²SCAN another valley at the zone-boundary point k = (0, 1, 0), or a flat stretch of the band, lies within 0.05 eV of their edge, and the model leaves that out."]}, "run_times": {"this_property": ["r²SCAN DFPT Γ-point phonons, permittivity and Born charges with their ground state (9 atoms, 96 k-points, further k-points of its own for the field's response): 58 s on 4 vCPUs (Intel Xeon).", "r²SCAN single point with band energies, 5 runs (9 atoms, 96 k-points): from 9 s (bands at 5 k-points) to 21 s (bands at 196 k-points) on 4 vCPUs (Intel Xeon), summing to 65 s.", "Together these used 8.2 vCPU-minutes."]}}